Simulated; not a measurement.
{"material": "amorphous Ta₀.₈Ba₀.₂O₂.₂ on 4H-SiC", "family": "amorphous insulators on GaN and silicon carbide", "design": {"channel": "4H-SiC", "host": "Ta", "guest": "Ba", "share": 0.2, "nitrogen": 0}, "what": "one cell of amorphous Ta₀.₈Ba₀.₂O₂.₂", "formula": "Ba6Ta24O66", "method": "Quenched from the melt with the learned potential PET-MAD, which also gave the vibrations, and relaxed with its cell in r²SCAN (our DFT code). The gap with vibrations is from one snapshot, so its difference from the gap at rest is noisy. A gap is at Γ. It passes over one filled level for every 20 anions, and up to as many empty ones that are spread over fewer than ten atoms. The optical permittivity is from r²SCAN in VASP.", "check_against_measurements": {"summary": "Barriers for holes were compared with 18 photoemission values from three groups, mostly of simple oxides on GaN. A change of insulator within one group's values was 0.63 eV off, against 1.03 eV for predicting no change, but among the metal oxides alone it was hardly better than predicting no change. Barriers for electrons failed the same check (1.6 eV off, no better than no change), and oxynitrides, the interface's own dipole and the other properties are unchecked.", "properties": {"barrier for holes": {"bar": "missed, with an error in a change of 0.63 eV, where 0.5 was allowed and predicting no change gives 1.03", "least_change_taken_as_resolved": "0.65 eV"}}, "failed": {"barrier for electrons": "an error in a change of 1.63 eV, against a bar of 0.50 and 1.60 for predicting no change"}}, "known_limit": "Against 12 measured cases on GaN and SiC, ten of this method's conduction edges were within about 0.8 eV, as often high as low. MgO's was about 3 eV too low, and that of an oxide of Al and Ti 1.5 eV too high. So a change in the barrier for electrons between insulators was no better than predicting none.", "caveats": ["By our own rule, a cell is partly crystallised if its cations' strongest Bragg peak is over half a perfect crystal's. Glassy ones have 0.15 to 0.4 of it, and some lie between.", "The hybrid's gaps of these glasses can miss those of real films by about 2 eV either way. Silica's is 9.9 eV against a measured 8.9 (Afanas'ev and Stesmans, 2000), and MgO's barriers on GaN are 2.3 eV for holes and 0.1 for electrons, against a measured 1.2 and 2.8 (Supardan and colleagues, 2019)."], "quench_ps": 14.1, "partly_crystallised": false, "density_g_cm3": 6.778, "optical_permittivity_zz": 3.747, "gap_ev": {"r2scan": 3.997, "hse06": 5.062, "dielectric_dependent_pbe0": 5.987, "dielectric_dependent_pbe0_with_vibrations": 5.701}, "cations": {"Ba": {"anions_around": 6.833, "median_bond_angstrom": 2.744}, "Ta": {"anions_around": 5.542, "median_bond_angstrom": 1.961}}, "largest_force_left_ev_angstrom": 0.034, "structure_from_learned_potential": {"lattice_angstrom": [[11.496, 0.0, 0.0], [0.0, 11.496, 0.0], [0.0, 0.0, 11.496]], "sites_fractional": [["Ba", 0.9292, 0.5448, 0.6766], ["O", 0.1533, 0.6802, 0.6932], ["O", 0.4567, 0.7933, 0.2606], ["O", 0.6465, 0.6793, 0.2373], ["Ta", 0.0746, 0.9936, 0.9197], ["Ta", 0.4983, 0.636, 0.3038], ["Ta", 0.5568, 0.8354, 0.1281], ["Ta", 0.5745, 0.5036, 0.5437], ["O", 0.5603, 0.5012, 0.9473], ["O", 0.9636, 0.3402, 0.7983], ["O", 0.9142, 0.7777, 0.7894], ["Ta", 0.3575, 0.1137, 0.3802], ["O", 0.3408, 0.5925, 0.257], ["O", 0.7445, 0.6311, 0.9544], ["O", 0.8246, 0.1693, 0.7269], ["Ta", 0.1205, 0.7653, 0.5516], ["Ta", 0.0192, 0.3927, 0.9456], ["O", 0.2348, 0.2288, 0.3984], ["Ba", 0.5169, 0.8295, 0.6384], ["O", 0.1125, 0.8258, 0.9399], ["O", 0.3875, 0.3171, 0.1645], ["O", 0.7158, 0.8565, 0.0456], ["O", 0.6257, 0.2538, 0.1909], ["O", 0.9756, 0.7078, 0.5363], ["O", 0.7022, 0.1768, 0.9604], ["Ba", 0.3499, 0.4977, 0.0178], ["O", 0.5493, 0.3524, 0.609], ["O", 0.2817, 0.8425, 0.6307], ["Ta", 0.773, 0.2576, 0.0949], ["Ta", 0.0569, 0.6661, 0.0034], ["Ba", 0.8161, 0.7154, 0.3833], ["O", 0.995, 0.5048, 0.0818], ["O", 0.9163, 0.7433, 0.0179], ["O", 0.5266, 0.6655, 0.4627], ["Ta", 0.6567, 0.006, 0.3897], ["Ta", 0.5083, 0.3403, 0.2606], ["O", 0.0141, 0.5526, 0.8835], ["Ta", 0.6304, 0.572, 0.8205], ["O", 0.0798, 0.9214, 0.5683], ["O", 0.1335, 0.6826, 0.1544], ["Ta", 0.7958, 0.7923, 0.8862], ["O", 0.9276, 0.1926, 0.5369], ["O", 0.1786, 0.7374, 0.3978], ["O", 0.3671, 0.0965, 0.6357], ["O", 0.7259, 0.5272, 0.5181], ["O", 0.5006, 0.0203, 0.4295], ["Ta", 0.2346, 0.7755, 0.8098], ["O", 0.2606, 0.9991, 0.4541], ["O", 0.5263, 0.5823, 0.6846], ["O", 0.9261, 0.2818, 0.0325], ["O", 0.9166, 0.8757, 0.2408], ["O", 0.1683, 0.3538, 0.9584], ["Ta", 0.9144, 0.205, 0.3741], ["O", 0.7044, 0.8987, 0.4924], ["Ta", 0.9905, 0.2154, 0.6892], ["Ta", 0.2248, 0.0052, 0.6203], ["O", 0.9986, 0.5824, 0.3345], ["O", 0.1607, 0.0529, 0.0347], ["O", 0.2127, 0.648, 0.9207], ["O", 0.1337, 0.142, 0.6375], ["O", 0.6716, 0.9312, 0.2419], ["O", 0.472, 0.2388, 0.3853], ["O", 0.0662, 0.3555, 0.6116], ["O", 0.1378, 0.4523, 0.2252], ["O", 0.8141, 0.1033, 0.163], ["Ta", 0.7079, 0.1075, 0.8126], ["O", 0.4772, 0.9429, 0.0497], ["Ta", 0.6784, 0.564, 0.0955], ["Ba", 0.3708, 0.1401, 0.0151], ["Ta", 0.1791, 0.5928, 0.2965], ["O", 0.7334, 0.473, 0.763], ["Ta", 0.9612, 0.4559, 0.2419], ["O", 0.3386, 0.0682, 0.2337], ["O", 0.3885, 0.7736, 0.8241], ["O", 0.0104, 0.0989, 0.3185], ["Ta", 0.181, 0.3508, 0.4955], ["O", 0.5434, 0.4976, 0.1855], ["O", 0.5713, 0.1352, 0.732], ["Ta", 0.4368, 0.2477, 0.6784], ["O", 0.506, 0.4658, 0.3905], ["O", 0.7544, 0.1349, 0.3935], ["O", 0.734, 0.9498, 0.8299], ["O", 0.5425, 0.6939, 0.0515], ["O", 0.851, 0.3169, 0.2485], ["O", 0.0163, 0.3455, 0.3806], ["Ba", 0.1477, 0.9282, 0.2505], ["O", 0.1972, 0.9563, 0.7949], ["O", 0.403, 0.2844, 0.8245], ["Ta", 0.8309, 0.9463, 0.1308], ["O", 0.022, 0.1132, 0.8229], ["O", 0.6762, 0.7342, 0.7822], ["O", 0.2057, 0.502, 0.4462], ["O", 0.3113, 0.3288, 0.5961], ["O", 0.8119, 0.5444, 0.2019], ["O", 0.9245, 0.9673, 0.9943], ["O", 0.7271, 0.4084, 0.0549]]}, "structure_after_r2scan": {"lattice_angstrom": [[11.506, 0.196, -0.135], [0.196, 11.375, 0.319], [-0.135, 0.319, 11.661]], "sites_fractional": [["Ba", 0.923, 0.5513, 0.6789], ["O", 0.1482, 0.6737, 0.6867], ["O", 0.4482, 0.7923, 0.2486], ["O", 0.6412, 0.6728, 0.2409], ["Ta", 0.1061, 0.9962, 0.9176], ["Ta", 0.4921, 0.6339, 0.3018], ["Ta", 0.5616, 0.8402, 0.1301], ["Ta", 0.5759, 0.5057, 0.5472], ["O", 0.5481, 0.5072, 0.9458], ["O", 0.9781, 0.3434, 0.8014], ["O", 0.8906, 0.7591, 0.7865], ["Ta", 0.3601, 0.1129, 0.3865], ["O", 0.3341, 0.5906, 0.2599], ["O", 0.7414, 0.6331, 0.9605], ["O", 0.8241, 0.1951, 0.7353], ["Ta", 0.1187, 0.7661, 0.5422], ["Ta", 0.0159, 0.3926, 0.9506], ["O", 0.2362, 0.2312, 0.4018], ["Ba", 0.5066, 0.833, 0.6223], ["O", 0.108, 0.8243, 0.9166], ["O", 0.3862, 0.3249, 0.1824], ["O", 0.7213, 0.856, 0.0549], ["O", 0.6236, 0.247, 0.1938], ["O", 0.9745, 0.7124, 0.529], ["O", 0.6889, 0.1951, 0.9543], ["Ba", 0.346, 0.508, 0.03], ["O", 0.5451, 0.3536, 0.6168], ["O", 0.2767, 0.8332, 0.6249], ["Ta", 0.7686, 0.2512, 0.0955], ["Ta", 0.0512, 0.668, 0.996], ["Ba", 0.8107, 0.7118, 0.3801], ["O", 0.9899, 0.5058, 0.0825], ["O", 0.9162, 0.7727, 0.0151], ["O", 0.5167, 0.6628, 0.4589], ["Ta", 0.6572, 0.9988, 0.3898], ["Ta", 0.5135, 0.338, 0.2703], ["O", 0.9987, 0.5567, 0.8872], ["Ta", 0.6188, 0.5849, 0.825], ["O", 0.0774, 0.9249, 0.561], ["O", 0.1279, 0.6814, 0.1441], ["Ta", 0.783, 0.7929, 0.8859], ["O", 0.9212, 0.1907, 0.5431], ["O", 0.1721, 0.7374, 0.3903], ["O", 0.3669, 0.0918, 0.6189], ["O", 0.7275, 0.5249, 0.526], ["O", 0.5024, 0.009, 0.4355], ["Ta", 0.232, 0.7669, 0.7968], ["O", 0.2601, 0.9943, 0.4497], ["O", 0.5284, 0.5908, 0.6792], ["O", 0.9167, 0.2805, 0.0282], ["O", 0.9194, 0.8671, 0.2466], ["O", 0.166, 0.3562, 0.9755], ["Ta", 0.9122, 0.1977, 0.3799], ["O", 0.7093, 0.8883, 0.4954], ["Ta", 0.99, 0.2222, 0.6892], ["Ta", 0.2201, 0.005, 0.6114], ["O", 0.9958, 0.5828, 0.3276], ["O", 0.218, 0.0429, 0.0111], ["O", 0.1982, 0.6401, 0.9183], ["O", 0.1329, 0.147, 0.6281], ["O", 0.6579, 0.9191, 0.2546], ["O", 0.4786, 0.2337, 0.3969], ["O", 0.0562, 0.3613, 0.6073], ["O", 0.136, 0.45, 0.2304], ["O", 0.8054, 0.0838, 0.1392], ["Ta", 0.7124, 0.1216, 0.8167], ["O", 0.4873, 0.9545, 0.0448], ["Ta", 0.6726, 0.5657, 0.0998], ["Ba", 0.4008, 0.1624, 0.0267], ["Ta", 0.1717, 0.5925, 0.2945], ["O", 0.731, 0.4901, 0.7781], ["Ta", 0.9603, 0.4534, 0.2425], ["O", 0.3449, 0.0771, 0.2407], ["O", 0.3834, 0.7426, 0.8208], ["O", 0.0103, 0.0916, 0.3295], ["Ta", 0.1739, 0.3472, 0.4962], ["O", 0.5375, 0.4986, 0.1866], ["O", 0.5778, 0.1257, 0.7268], ["Ta", 0.4364, 0.2387, 0.673], ["O", 0.5192, 0.4623, 0.3928], ["O", 0.7582, 0.1267, 0.3859], ["O", 0.7669, 0.9672, 0.8545], ["O", 0.5473, 0.7009, 0.0513], ["O", 0.8562, 0.3052, 0.242], ["O", 0.0113, 0.3422, 0.3833], ["Ba", 0.1556, 0.9406, 0.2392], ["O", 0.2102, 0.9516, 0.7817], ["O", 0.4012, 0.2641, 0.816], ["Ta", 0.8595, 0.9292, 0.1137], ["O", 0.0307, 0.111, 0.8187], ["O", 0.6479, 0.7569, 0.7956], ["O", 0.2002, 0.5002, 0.4457], ["O", 0.3053, 0.3269, 0.5971], ["O", 0.8092, 0.5404, 0.2048], ["O", 0.9938, 0.985, 0.0377], ["O", 0.7177, 0.4092, 0.0627]]}, "run_times": ["r²SCAN and HSE06 on the channel's crystal in our DFT code (8 atoms): 8 s on 16 vCPUs (Intel Xeon).", "melt, quench and vibrations of the glass with PET-MAD, 6 runs (96 atoms): 2,279 to 2,693 s each on 4 vCPUs (AMD EPYC).", "r²SCAN relaxation of the glass in our DFT code, 6 runs (96 atoms): 522 to 779 s each on 16 vCPUs (AMD EPYC, Intel Xeon).", "levels of the glass in our DFT code, once with HSE06 and twice with dielectric-dependent PBE0, 6 runs (96 atoms): 203 to 395 s each on 16 vCPUs (AMD EPYC).", "melt and quench of the insulator on the channel with PET-MAD, 10 runs (276 atoms): 1,232 to 2,507 s each on 16 vCPUs (AMD EPYC).", "r²SCAN relaxation of the stack in our DFT code, 10 runs (372 atoms): 193 to 545 s each on 16 vCPUs (AMD EPYC, Intel Xeon)."]}